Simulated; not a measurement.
{"formula": "TiTe2", "space_group": "P-3m1", "property": "dilute substitutional solute", "of": {"solute": "Si"}, "method": {"name": "r²SCAN+rVV10 supercell, relaxed in a fixed cell and corrected for its strain", "program": "dft", "known_error": "In pure non-magnetic metals, plain r²SCAN missed 22 measured heats of solution by 0.13 eV on average and up to 0.5, 32 changes of volume by 0.6 Å³ and up to 3.8, with transition metals' the worst, and 18 bindings with a vacancy by 0.07 eV and up to 0.2, and all three heats at saturation were 0.3 to 0.7 eV too high; no compound was checked."}, "notes": ["One atom of Si took the place of one of Ti or Te in a supercell of 54 atoms that repeats every 11.3 Å, and the atoms were relaxed in the fixed cell. Each of two unlike sites was calculated.", "The values leave out spin–orbit coupling."], "caution": "The crystal's structure or ground state is in some doubt; see the notes after the results.", "values": {"replaces": "Ti", "heat_of_solution_from_its_element_eV": 0.45, "chemical_potential_of_the_replaced_atom_for_that_heat_from_its_element_eV": -2.49, "heat_of_solution_at_saturation_eV": 0.7, "change_of_volume_Å3_per_solute_atom": 5.9}, "structure": {"cell": {"a": 3.78, "c": 6.622}, "sites": [["Ti", "1a", 0, 0, 0], ["Te", "2d", "1/3", "2/3", 0.2565]], "relaxed_in": "r²SCAN+rVV10", "starting_structure": "a measured one from the Crystallography Open Database"}, "ground_state": {"method": "r²SCAN+rVV10", "program": "dft", "energy_above_hull_meV_per_atom": 0, "magnetic_order": "none"}, "notes_on_the_results": {"notes": ["Its heat of solution on Ti is 0.45 eV, counted from Si (space group Fd-3m). That is for the growth of the host that favours the solute most, with a chemical potential, counted from the element at 0 K, of −2.49 eV for Ti, in equilibrium with elemental Te. The heat would be 2.00 eV on Te, in the growth that favours each. So those differences needn't be site preferences. The Si prefers the site of Ti to that of Te by 2.15 eV where the host is grown poorest in Ti, and the site of Ti to that of Te by 0.35 eV where it is poorest in Te. At saturation the heat on Ti is 0.70 eV, with chemical potentials, counted from the elements at 0 K, of −0.23 eV for Si and −2.47 eV for Ti, in equilibrium with solid SiTe₂ (structure by analogy). That heat depends on how stable solid SiTe₂ really is, for which only a predicted structure was used. The higher the heat at saturation, the less dissolves.", "With the Si on Ti, relaxing moves the nearest atoms: 6 Te by 0.05 Å inwards. The Si stays on the site, and as nearest neighbours has 6 Te at 2.72 Å. By the cell's stress and the host's bulk modulus, each atom of Si would swell the crystal by 5.9 Å³, or 22% of a mean atom's volume. This state has no moments, and no run started with one on the solute.", "On Te the Si would change the volume by −5.6 Å³, and has 3 Ti at 2.53 Å.", "No site between the atoms was calculated. Each cell was relaxed again after the Si had been pushed 0.3 Å off its place, so that no symmetry could hold it. That gained no more than 0.02 eV. A lower form may still have been missed. Zero-point motion and the entropy of vibrations are left out.", "The remaining notes are on the crystal's structure and ground state.", "Only estimates put some other structures of this formula higher, so one may still be lower. They rest on stored DFT results in the DFT code's r²SCAN, shifted by a fit to the scale of the DFT code's r²SCAN+rVV10. Only the shift depends on structures that a learned potential relaxed."]}, "run_times": {"this_property": ["Choice of a supercell: 4 s on 16 vCPUs (Intel Xeon).", "r²SCAN+rVV10 single point, 3 runs (3 atoms, 2,250 k-points): 8 to 17 s each on 4 vCPUs (AMD EPYC), summing to 40 s.", "r²SCAN+rVV10 single point, 4 runs (54 atoms): from 55 s to 84 s (both of those: 18 k-points, spin-polarised) on 16 vCPUs (AMD EPYC), summing to 4.6 min.", "r²SCAN+rVV10 relaxation in a fixed cell, 6 runs (54 atoms, 18 k-points): from 40 s (5 steps) to 2.2 min (6 steps) on 16 vCPUs (AMD EPYC), summing to 7.2 min.", "Together these used 3.2 vCPU-hours.", "Its runs, timed or not, include those on the perfect crystal, but not any shared ones behind its elements' energies and its competing phases."]}}